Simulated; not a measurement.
{"material": "amorphous SiO₂/largely crystalline HfO₂ with an oxide layer of Hg, at 3.6×10¹⁴ cations/cm²", "family": "thinner and thicker dipole layers between amorphous silica and largely crystalline hafnia", "design": {"dopant": "Hg", "codopant": null, "share": 50, "cations": 4}, "added_cations_1e14_per_cm2": {"Hg": 3.63}, "method": "Learned potentials made this structure. NEP89 quenched the two films, and PET-MAD relaxed them, and then, with every mass set to 25 u, melted the middle of the stack at 5000 K, held it at 3200 K for 4.5 ps, cooled it to 1400 K in 9 ps and then to 100 K, and relaxed it. r²SCAN at 500 eV (PAW, Γ point, dipole correction) then relaxed it for up to 12 steps, towards 0.12 eV/Å. Atoms tagged 0 stayed where the potentials put them, and those tagged 2 moved as one body. The undoped stacks' and crystalline oxides' values were calculated beforehand in the DFT code, with the same PAW files. A threshold shift is the vacuum step of a blank, which is the same stack with a layer of HfO₂, less this stack's. The blank's layer has as many cations as this one. What HSE06 adds to the blank is taken from a blank with eight. No cell was tested for whether bonds still join the silica to the hafnia.", "check_against_measurements": "At this dose the method failed its check. With La, Al and Y, mean shifts from the blank were 0.165 V off, where predicting no shift gives 0.166, though the three came out in the measured order. From the stack with no layer, which wasn't the check's zero, they were 0.05 V off. The measured values were interpolated or scaled from other doses, and the other elements and quantities are unchecked at this one. No measured shift was compared for Hg.", "limits": "There is no silicon channel, gate metal or fixed charge, and the layer was put at the interface by hand. The potentials have no explicit long-range electrostatics. PET-MAD's energies favour large dipoles more than r²SCAN's do, so it probably exaggerates differences between layers. The slab's free faces can set its gap. The melt's height is fixed by an assumed volume for each oxide, which the added thickness mostly repeats.", "note": "This is one small glass. Its step scatters from glass to glass by 0.6 to 1.2 V, depending on the layer, so only the mean of many is a prediction. A state's shares are as the DFT code divides it among the atoms, and another division would give other shares.", "zero_of_the_shifts": "The blank only adds HfO₂ to HfO₂, which should shift nothing, yet its vacuum step lies 0.21 ± 0.05 V from that of the stack with no layer, for an unknown cause. So the zero of these shifts is unsure by about that much, and those from the blank were mostly more negative than the measured ones.", "threshold_shift_of_all_cells_V": {"mean": -0.625, "standard_error": 0.087, "cells": 96, "mean_from_the_stack_with_no_layer": -0.365}, "r2SCAN": {"vacuum_step_hafnia_less_silica_eV": -0.541, "slab_gap_eV": 2.544, "highest_filled_state_shares": {"Si": 0.0, "O": 0.95, "Hf": 0.05, "Hg": 0.0}, "lowest_empty_state_shares": {"Si": 0.01, "O": 0.51, "Hf": 0.03, "Hg": 0.46}, "threshold_shift_V": -0.47, "largest_force_left_eV_per_angstrom": 1.749, "dopants": {"Hg": {"effective_coordination_number": 2.1, "oxygen_bond_angstrom": 2.028, "share_of_its_oxygens_on_Si": 0.17, "share_of_its_oxygens_on_Hf": 0.67}}, "Si_O_Si_bridges": 47, "oxygens_on_one_Si": 2, "O_O_bonds": 0}, "structure_from_the_learned_potentials": {"cell_angstrom": [10.5, 10.5, 28.0], "elements": "Si O Si Si Si O O O O Si O O Si O O O O O Si O O Si O O Si Si O Si O Si O O O O Si O O Si O Si O O O Si Si O Si Si Si O Si O O O Si O O O O O O O O Si O O O O O Si O O Hf O Hf O O O O O O Hf O O O Hf Hf O Hf O O Hf Hf Hf O O Hf O Hf O O Hf Hf Hf O Hf O O O Hf O O Hf Hf Hf O O O O O O Hf O O Hf O O O O O O O O O O Hf O O Hf Hf O O O O O O O Hg Hg Hg O Hg", "tags": "00001001110001000001110011011001110110111000011011000011100110111100100022121212221221212222211121112112212222112212212112211122222111111211111111111111", "positions_angstrom": [[8.664, 9.329, 6.334], [10.185, 8.838, 6.273], [7.684, 6.596, 6.187], [7.259, 2.282, 8.613], [7.847, 8.78, 11.728], [2.057, 10.131, 6.255], [5.978, 1.662, 7.819], [2.6, 5.477, 11.23], [4.36, 7.261, 12.031], [2.799, 2.375, 9.197], [9.453, 3.037, 5.34], [3.985, 9.291, 7.73], [4.941, 5.082, 6.36], [9.856, 10.245, 9.392], [10.035, 4.465, 7.589], [1.264, 8.725, 8.319], [8.048, 9.364, 7.854], [1.68, 3.224, 8.386], [7.469, 8.053, 8.653], [3.777, 9.578, 12.947], [3.579, 7.282, 9.528], [2.197, 9.561, 13.513], [6.226, 5.941, 5.844], [8.746, 0.332, 5.724], [5.268, 4.345, 9.262], [3.878, 6.322, 10.814], [8.416, 2.32, 7.498], [9.116, 0.675, 10.507], [4.182, 3.17, 9.359], [5.539, 1.998, 6.273], [4.389, 0.881, 6.003], [8.977, 7.978, 12.572], [0.121, 7.956, 10.509], [7.907, 1.525, 9.866], [3.386, 0.126, 7.044], [2.378, 2.018, 10.711], [0.433, 4.818, 10.038], [2.026, 5.938, 6.208], [8.387, 10.292, 11.633], [4.809, 8.822, 11.965], [6.758, 3.723, 9.165], [6.88, 1.986, 5.35], [7.811, 8.13, 5.586], [4.512, 8.522, 9.031], [0.859, 4.606, 8.503], [10.324, 1.488, 11.209], [1.366, 0.981, 11.436], [1.22, 8.806, 6.697], [1.081, 4.942, 11.537], [5.126, 5.31, 10.54], [9.922, 4.499, 5.96], [8.8, 5.603, 5.565], [1.813, 5.718, 7.808], [5.887, 7.891, 8.513], [0.012, 7.648, 12.11], [1.119, 3.648, 12.462], [6.378, 8.853, 12.418], [4.932, 5.23, 7.964], [3.539, 5.602, 5.742], [1.637, 10.113, 10.552], [1.664, 0.531, 12.959], [0.9, 5.006, 5.444], [4.754, 9.383, 10.412], [0.607, 9.244, 9.678], [7.782, 8.124, 10.229], [8.46, 7.117, 16.975], [4.967, 3.49, 6.049], [1.839, 7.519, 5.954], [1.185, 8.474, 12.826], [8.409, 1.913, 5.926], [7.998, 6.759, 7.801], [3.024, 1.074, 8.288], [6.281, 5.274, 21.134], [7.393, 3.525, 20.844], [2.041, 8.835, 17.055], [10.114, 0.022, 20.646], [6.735, 1.533, 15.039], [7.723, 1.776, 22.658], [6.822, 5.457, 15.104], [4.914, 1.772, 22.61], [10.113, 3.518, 20.642], [3.617, 0.022, 22.233], [3.278, 6.88, 16.846], [2.145, 0.021, 20.841], [7.394, 0.027, 20.844], [7.304, 8.784, 17.456], [1.029, 1.772, 21.123], [2.682, 1.885, 15.16], [1.031, 8.772, 21.126], [2.473, 8.773, 22.655], [2.472, 1.774, 22.649], [8.869, 3.522, 22.231], [1.031, 5.271, 21.124], [4.614, 3.559, 18.539], [5.941, 3.496, 17.052], [3.224, 3.67, 17.047], [6.282, 8.776, 21.132], [3.48, 5.327, 18.899], [4.6, 7.034, 18.489], [0.769, 5.29, 19.023], [4.865, 0.025, 20.65], [9.9, 7.066, 18.477], [7.28, 5.349, 17.236], [8.868, 0.024, 22.233], [7.725, 5.273, 22.66], [9.855, 3.512, 18.44], [10.167, 1.773, 22.602], [4.915, 5.273, 22.608], [2.143, 7.022, 20.842], [6.279, 1.775, 21.133], [5.985, 7.113, 17.044], [0.775, 1.792, 18.961], [3.617, 7.021, 22.234], [3.615, 3.522, 22.233], [9.924, 0.034, 18.48], [10.112, 7.021, 20.642], [4.915, 8.772, 22.605], [2.211, 9.154, 15.047], [2.472, 5.272, 22.654], [0.769, 0.078, 16.998], [6.043, 1.748, 18.982], [8.871, 7.022, 22.234], [7.725, 8.778, 22.659], [8.76, 1.771, 18.716], [4.586, 0.015, 18.528], [8.792, 5.282, 18.664], [4.864, 7.022, 20.649], [10.167, 5.27, 22.599], [4.864, 3.522, 20.65], [2.144, 3.524, 20.837], [10.167, 8.767, 22.602], [8.746, 8.786, 18.868], [3.48, 8.734, 18.619], [0.777, 8.796, 18.921], [5.968, 10.446, 17.074], [2.083, 1.805, 17.208], [6.045, 5.295, 18.947], [7.393, 7.026, 20.849], [7.268, 1.716, 17.293], [2.032, 5.305, 17.447], [0.75, 3.587, 16.99], [6.012, 8.768, 19.045], [3.506, 1.814, 18.734], [8.45, 10.467, 16.984], [3.26, 0.077, 17.008], [8.408, 3.5, 16.904], [0.785, 7.017, 17.009], [4.657, 1.482, 15.078], [6.956, 3.517, 14.605], [2.551, 3.883, 14.038], [0.247, 6.082, 12.333], [4.531, 5.458, 14.948]]}, "structure_after_r2SCAN": {"cell_angstrom": [10.5, 10.5, 28.0], "elements": "Si O Si Si Si O O O O Si O O Si O O O O O Si O O Si O O Si Si O Si O Si O O O O Si O O Si O Si O O O Si Si O Si Si Si O Si O O O Si O O O O O O O O Si O O O O O Si O O Hf O Hf O O O O O O Hf O O O Hf Hf O Hf O O Hf Hf Hf O O Hf O Hf O O Hf Hf Hf O Hf O O O Hf O O Hf Hf Hf O O O O O O Hf O O Hf O O O O O O O O O O Hf O O Hf Hf O O O O O O O Hg Hg Hg O Hg", "tags": "00001001110001000001110011011001110110111000011011000011100110111100100022121212221221212222211121112112212222112212212112211122222111111211111111111111", "positions_angstrom": [[8.664, 9.329, 6.334], [10.185, 8.838, 6.273], [7.684, 6.596, 6.187], [7.259, 2.282, 8.613], [7.873, 8.78, 11.732], [2.057, 10.131, 6.255], [5.978, 1.662, 7.819], [2.653, 5.455, 11.28], [4.364, 7.3, 12.034], [2.827, 2.395, 9.169], [9.453, 3.037, 5.34], [3.985, 9.291, 7.73], [4.941, 5.082, 6.36], [9.858, 10.214, 9.39], [10.035, 4.465, 7.589], [1.264, 8.725, 8.319], [8.048, 9.364, 7.854], [1.68, 3.224, 8.386], [7.469, 8.053, 8.653], [3.79, 9.648, 12.871], [3.57, 7.292, 9.546], [2.275, 9.765, 13.545], [6.226, 5.941, 5.844], [8.746, 0.332, 5.724], [5.289, 4.358, 9.259], [3.908, 6.336, 10.829], [8.416, 2.32, 7.498], [9.104, 0.658, 10.48], [4.207, 3.178, 9.356], [5.539, 1.998, 6.273], [4.389, 0.881, 6.003], [9.004, 8.008, 12.601], [0.215, 8.012, 10.613], [7.878, 1.485, 9.853], [3.386, 0.126, 7.044], [2.38, 2.079, 10.688], [0.443, 4.962, 10.019], [2.026, 5.938, 6.208], [8.417, 10.294, 11.642], [4.826, 8.856, 11.939], [6.776, 3.727, 9.17], [6.88, 1.986, 5.35], [7.811, 8.13, 5.586], [4.512, 8.522, 9.031], [0.859, 4.606, 8.503], [10.325, 1.495, 11.133], [1.366, 1.012, 11.339], [1.22, 8.806, 6.697], [1.084, 5.075, 11.515], [5.153, 5.335, 10.532], [9.922, 4.499, 5.96], [8.8, 5.603, 5.565], [1.813, 5.718, 7.808], [5.887, 7.891, 8.513], [0.079, 7.772, 12.222], [0.899, 3.704, 12.306], [6.393, 8.863, 12.408], [4.932, 5.23, 7.964], [3.539, 5.602, 5.742], [1.68, 10.136, 10.523], [1.714, 0.702, 12.896], [0.9, 5.006, 5.444], [4.777, 9.398, 10.388], [0.631, 9.249, 9.68], [7.808, 8.125, 10.231], [9.131, 7.941, 17.051], [4.967, 3.49, 6.049], [1.839, 7.519, 5.954], [1.176, 8.66, 13.015], [8.409, 1.913, 5.926], [7.998, 6.759, 7.801], [3.024, 1.074, 8.288], [6.914, 6.125, 21.198], [8.025, 4.375, 20.907], [2.532, 9.756, 17.14], [10.747, 0.873, 20.71], [7.258, 2.422, 15.059], [8.356, 2.626, 22.721], [7.362, 6.387, 14.788], [5.547, 2.623, 22.673], [10.746, 4.368, 20.706], [4.249, 0.872, 22.296], [3.986, 7.49, 16.583], [2.777, 0.872, 20.904], [8.027, 0.877, 20.908], [7.951, 9.638, 17.529], [1.662, 2.622, 21.187], [3.155, 2.471, 15.248], [1.664, 9.622, 21.189], [3.105, 9.623, 22.719], [3.104, 2.625, 22.712], [9.502, 4.372, 22.294], [1.664, 6.121, 21.188], [5.256, 4.372, 18.6], [6.583, 4.393, 17.09], [3.861, 4.397, 17.089], [6.914, 9.627, 21.196], [4.101, 6.171, 18.884], [5.266, 7.848, 18.614], [1.39, 6.093, 19.062], [5.498, 0.875, 20.713], [10.553, 7.902, 18.569], [7.973, 6.16, 17.382], [9.501, 0.875, 22.296], [8.358, 6.124, 22.724], [10.487, 4.36, 18.533], [10.799, 2.623, 22.666], [5.548, 6.124, 22.672], [2.776, 7.872, 20.906], [6.911, 2.626, 21.197], [6.662, 7.967, 17.16], [1.384, 2.66, 19.029], [4.25, 7.872, 22.298], [4.247, 4.372, 22.296], [10.497, 0.9, 18.574], [10.744, 7.871, 20.706], [5.548, 9.622, 22.669], [2.423, 9.725, 15.104], [3.105, 6.122, 22.718], [1.342, 0.957, 17.084], [6.653, 2.606, 19.006], [9.504, 7.873, 22.297], [8.358, 9.629, 22.723], [9.355, 2.641, 18.776], [5.212, 0.825, 18.588], [9.4, 6.131, 18.788], [5.496, 7.873, 20.713], [10.8, 6.121, 22.662], [5.496, 4.373, 20.714], [2.777, 4.374, 20.901], [10.8, 9.618, 22.665], [9.367, 9.633, 18.936], [4.078, 9.461, 18.546], [1.38, 9.674, 18.976], [6.56, 11.302, 17.109], [2.693, 2.649, 17.393], [6.683, 6.129, 19.013], [8.026, 7.876, 20.913], [7.876, 2.591, 17.349], [2.646, 6.069, 17.459], [1.37, 4.408, 17.045], [6.619, 9.628, 19.099], [4.134, 2.624, 18.838], [9.051, 11.336, 17.05], [3.847, 0.902, 17.074], [9.052, 4.382, 16.964], [1.521, 7.839, 17.163], [5.216, 2.259, 15.162], [7.346, 4.397, 14.582], [1.988, 3.184, 13.903], [0.381, 6.21, 12.437], [5.424, 6.91, 15.313]]}, "run_times": ["melt and quench of 2 cells with the learned potential PET-MAD, 64 runs (152 atoms): 1,968 to 5,319 s each on 4 vCPUs (AMD EPYC, Intel Xeon).", "r²SCAN relaxation, 122 runs (152 atoms): 125 to 1,780 s each on 16 vCPUs (AMD EPYC, Intel Xeon).", "HSE06 single point, 4 runs (152 atoms): 335 to 426 s each on 16 vCPUs (AMD EPYC)."]}